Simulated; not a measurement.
{"formula": "SrPt2", "space_group": "Fd-3m", "property": "surface energy and work function", "of": {"face": "(1 1 1)", "terminations": ["Pt, with Sr at 0.56 Å beneath it as cut", "Sr, with 3 Pt at 1.69 Å beneath it as cut"]}, "method": {"name": "r²SCAN on a slab", "program": "dft", "known_error": "In our r²SCAN tests, work functions were 0.2 eV too low on average and up to 0.7 (37 faces of 16 crystals), and five elements' mean surface energies within 21% of measurement; compounds' are untested."}, "notes": ["The surface stress is rough: in our test on one face of a metal, it went from 0.8 to 1.9 N/m with the mesh and the thickness.", "The cut breaks 34.0 Sr–Pt (3.24 Å), 11.3 Pt–Pt (2.77 Å) and 11.3 Sr–Sr (3.39 Å) bonds per nm², for the two new faces together.", "The slab's two sides differ, so its energy and stress are their means, and any pair of numbers is in the order of the terminations.", "The slab is bare and stoichiometric. A learned potential (PET-OMat) chose its cut and starting positions, from which r²SCAN relaxed it, with its middle held. A reconstruction may have been missed, and no other thickness was tried.", "The values leave out spin–orbit coupling."], "values": {"mean_surface_energy_J_per_m2": 1.21, "work_function_eV": [3.41, 2.02], "mean_tensile_surface_stress_averaged_over_directions_N_per_m": 2.8, "outer_atoms_move_out_from_slab_middle_A": [{"Pt": -0.16}, {"Sr": -0.06}]}, "structure": {"origin_choice": 2, "cell": {"a": 7.821}, "sites": [["Sr", "8a", 0.125, 0.125, 0.125], ["Pt", "16d", 0.5, 0.5, 0.5]], "relaxed_in": "r²SCAN", "starting_structure": "a calculated one from the Materials Project", "slab": {"atoms": 18, "thickness_A": 13.5, "surface_cell": {"a": 5.53, "b": 5.53, "gamma": 120.0}}}, "ground_state": {"method": "r²SCAN", "program": "dft", "energy_above_hull_meV_per_atom": 0, "magnetic_order": "none"}, "notes_on_the_results": {"notes": ["Another cut of this face gives 1.16 J/m²."]}, "run_times": {"this_property": ["The learned potential PET-OMat, first guess at the structure, which DFT may not use (6 atoms): 7 s on 4 vCPUs (Intel Xeon).", "The learned potential PET-OMat, screening and relaxations of candidate slabs, 3 runs (at most 112 atoms): from 34 s (1 face) to 84 s (7 faces) on 16 vCPUs (AMD EPYC), summing to 2.5 min.", "r²SCAN relaxation in a fixed cell, 2 runs (cell with vacuum, 4 steps): 36 s (18 atoms, 49 k-points) and 2.4 min (48 atoms, 25 k-points) on 4 vCPUs.", "r²SCAN relaxation in a fixed cell, 5 runs (cell with vacuum): from 32 s (24 atoms, 49 k-points, 4 steps) to 90 s (48 atoms, 28 k-points, 4 steps) on 16 vCPUs (AMD EPYC), summing to 4.9 min.", "r²SCAN single point, 6 runs: from 36 s (6 atoms, 1,500 k-points) to 2.6 min (12 atoms, 900 k-points) on 4 vCPUs, summing to 7.5 min.", "r²SCAN single point (36 atoms, 60 k-points, cell with vacuum): 4 s on one H100 GPU.", "r²SCAN single point, 6 runs: from 35 s (24 atoms, 100 k-points, cell with vacuum) to 2.0 min (48 atoms, 50 k-points, cell with vacuum) on 16 vCPUs (AMD EPYC), summing to 7.1 min.", "Together these used 4.6 vCPU-hours and 4 s of an H100.", "These runs were for 7 cuts of its faces together."]}}